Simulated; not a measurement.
{"formula": "Y5GeTe5", "space_group": "C2/m", "property": "optical response and colour of a metal", "method": {"name": "r²SCAN+rVV10", "program": "dft", "known_error": "In our tests on 21 metals, its reflectance near 633 nm missed the measured one by 4 percentage points in the median, but by 19 to 28 in copper, TiN and AuAl₂, and in an earlier test by 38 in VN."}, "notes": ["The spectrum is that of independent particles, without local fields or spin–orbit coupling. The free electrons' damping isn't calculated, but taken as 0.1 eV. The transitions between bands are smeared by 0.1 eV, and their lifetimes, which would smooth peaks and dips, are left out.", "A reflectance is a flat surface's at normal incidence, and the colour is that of its mirror reflection in daylight. They and ε are means over polarisations. The film is free-standing and has that mean ε, and the sunlight is AM1.5G. The sphere is far smaller than the wavelength, and a value for a range is a mean over photon energy. The dip is the lowest clear local minimum from 390 to 750 nm, and its place is only rough.", "The lowest plasmon is taken as the first energy at which ε₁ rises through zero with an ε₂ under 2, or under 5 if that zero is sharp. The strongest peak of energy loss can lie far higher."], "structure": {"cell": {"a": 13.63, "b": 6.091, "c": 8.575, "beta": 108.66}, "sites": [["Y", "2a", 0, 0, 0], ["Y", "4i", 0.3433, 0, 0.16], ["Y", "4i", 0.3439, 0, 0.6822], ["Ge", "2b", 0, 0.5, 0], ["Te", "2d", 0, 0.5, 0.5], ["Te", "4i", 0.1644, 0, 0.8258], ["Te", "4i", 0.1713, 0, 0.3365]], "relaxed_in": "r²SCAN+rVV10", "starting_structure": "a calculated one from the Alexandria database"}, "values": {"unscreened_plasma_energy_of_free_electrons_eV": 2.69, "least_unscreened_plasma_energy_over_polarisations_eV": 2.43, "polarisation_of_plasmon_and_onset": "in the direction in which the crystal conducts best", "lowest_plasmon_eV": 0.94, "interband_onset_eV": null, "width_of_clear_window_above_plasmon_eV": 0.34, "reflectance_percent": {"450 nm": 33, "550 nm": 29, "633 nm": 28, "650 nm": 28}, "permittivity_at_633_nm": {"ε1": 7.4, "ε2": 5.5}, "dip_in_reflectance": {"wavelength_nm": 610, "reflectance_percent": 28}, "interband_ε2": {"0.5 eV": 2.8, "0.75 eV": 1.5, "1 eV": 1.9, "1.25 eV": 1.6, "1.5 eV": 4.4, "2 eV": 5.3, "3 eV": 8.5, "5 eV": 8.5}, "colour_CIELAB": {"L*": 61, "a*": 0, "b*": -5, "C*": 5}, "sunlight_absorbed_by_an_opaque_piece_percent": 68, "daylight_through_a_10_nm_film_percent": 54, "width_of_hyperbolic_range_eV": 0.0, "absorption_of_a_small_sphere_in_water_um2_per_um3": {"400 to 700 nm": 9.4, "700 to 1350 nm": 3.9}, "mean_interband_ε2_from_800_to_2500_nm": 2.2}, "ground_state": {"method": "r²SCAN+rVV10", "program": "dft", "energy_above_hull_meV_per_atom": 0, "magnetic_order": "none"}, "notes_on_the_results": {"notes": ["The free electrons' plasma energy is 2.69 eV (3.0 along b, 2.7 at 45° from a and 2.4 at 26° from c). The plasmon is given for light polarised in the direction in which the crystal conducts best. With the transitions between bands, the lowest plasmon lies at 0.94 eV, where that polarisation's ε₁ rises through zero and ε₂, with the free electrons' part, is 1.3.", "Up to 8 eV, the mean ε₂ of the transitions between bands has local peaks of 6.6 at 1.8 eV and 9.3 at 3.5 eV. For light polarised in the direction in which the crystal conducts best, the ε₂ of the transitions between bands is already over 1 at 0.3 eV, the lowest energy that is looked at, so no onset is given. But it falls under 1 higher up. Counting only energies below 5 eV, it stays there longest from 0.58 eV, and that stretch ends at 1.28 eV. It stays under 1 from the plasmon up to 1.28 eV, which is a clear window of 0.34 eV.", "At 633 nm, depending on the polarisation, the reflectance runs from 26 to 31%, a contrast of 5 points.", "Between 0.5 and 5 eV, a small sphere of it in water absorbs with its most prominent peak at 0.82 eV, where its cross-section for each volume is 24 μm² per μm³ and ε is −3.5 + 1.9i for the polarisation that absorbs most. By 5 eV that cross-section has risen further, to 43. The sphere's plasmon needs ε₁ near −3.5 and a small ε₂.", "From 5.85 eV to 6.43 eV, ε₁ is negative for one polarisation and positive for another, and that is the widest of several such stretches. But to count as hyperbolic it has to be larger in size than ε₂ in both, and no such range is 0.05 eV wide. Within that stretch it comes nearest at 6.12 eV, where ε is −0.49 + 7.5i at 10° from c and 0.53 + 7.8i nearly perpendicular to the bc plane."]}, "run_times": {"this_property": ["r²SCAN+rVV10 single point with independent-particle optics (11 atoms, 200 k-points, 100-point k-mesh for the optics, 193 bands, k·p interpolation between the k-points): 57 s on 16 vCPUs (AMD EPYC)."]}}